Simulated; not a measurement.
{"formula": "Pd4SnGe3", "space_group": "Pm", "property": "electric field gradients and quadrupole couplings", "method": {"name": "r²SCAN", "program": "our DFT code", "known_error": "In our tests on 74 crystals, 83 quadrupole couplings of various elements lay typically 10% from the measured ones, and within 25% four times in five, though small ones can be far off."}, "notes": ["The gradients are for atoms at rest. Vzz is the tensor's principal value of largest size. A coupling is the size of eQVzz/h, for the isotope's tabulated quadrupole moment Q (Stone, IAEA, INDC(NDS)-0833, 2021). A site's number counts its element's sites in the structure's order.", "Spin–orbit coupling is left out, which can move the gradients at and beside Sn. In our tests it moved some heavy elements' by next to nothing, and Bi's in Bi₂Se₃ by over half."], "caution": "Some of these results are doubtful; see the notes after them.", "structure": {"cell": {"a": 5.906, "b": 3.623, "c": 6.36, "beta": 90.21}, "sites": [["Pd", "1a", 0, 0, 0], ["Pd", "1a", 0.4888, 0, 0.894], ["Pd", "1b", 0.014, 0.5, 0.3645], ["Pd", "1b", 0.4867, 0.5, 0.4952], ["Sn", "1a", 0.812, 0, 0.6066], ["Ge", "1a", 0.3138, 0, 0.2674], ["Ge", "1b", 0.1913, 0.5, 0.775], ["Ge", "1b", 0.6901, 0.5, 0.1114]], "relaxed_in": "r²SCAN", "starting_structure": "a calculated one from the Open Quantum Materials Database"}, "values": {"sites": {"Pd1": {"Vzz_1e21_V_per_m2": 2.33, "asymmetry": 0.58, "isotope": "105Pd", "quadrupole_coupling_size_MHz": 37.1, "highest_NQR_line_MHz": 10.5}, "Pd2": {"Vzz_1e21_V_per_m2": 2.63, "asymmetry": 0.58, "isotope": "105Pd", "quadrupole_coupling_size_MHz": 42.0, "highest_NQR_line_MHz": 11.9}, "Pd3": {"Vzz_1e21_V_per_m2": 1.89, "asymmetry": 0.73, "isotope": "105Pd", "quadrupole_coupling_size_MHz": 30.2, "highest_NQR_line_MHz": 8.36}, "Pd4": {"Vzz_1e21_V_per_m2": 2.74, "asymmetry": 0.61, "isotope": "105Pd", "quadrupole_coupling_size_MHz": 43.8, "highest_NQR_line_MHz": 12.4}, "Sn": {"Vzz_1e21_V_per_m2": -9.75, "asymmetry": 0.03}, "Ge1": {"Vzz_1e21_V_per_m2": -5.54, "asymmetry": 0.49, "Vzz_axis": "towards a neighbouring Pd", "isotope": "73Ge", "quadrupole_coupling_size_MHz": 26.3, "highest_NQR_line_MHz": 4.29}, "Ge2": {"Vzz_1e21_V_per_m2": -6.61, "asymmetry": 0.84, "Vzz_axis": "towards a neighbouring Pd", "isotope": "73Ge", "quadrupole_coupling_size_MHz": 31.3, "highest_NQR_line_MHz": 4.91}, "Ge3": {"Vzz_1e21_V_per_m2": -7.23, "asymmetry": 0.56, "Vzz_axis": "towards a neighbouring Pd", "isotope": "73Ge", "quadrupole_coupling_size_MHz": 34.3, "highest_NQR_line_MHz": 5.57}}}, "ground_state": {"method": "r²SCAN", "program": "our DFT code", "energy_above_hull_meV_per_atom": 16, "magnetic_order": "none"}, "notes_on_the_results": {"notes": ["By Löwdin's projections, Ge1's p orbital along the axis of Vzz holds 0.96 electrons, and the two across it 0.87 each on average; Ge2's p orbital along the axis of Vzz holds 0.97 electrons, and the two across it 0.86 each on average; Ge3's p orbital along the axis of Vzz holds 0.96 electrons, and the two across it 0.85 each on average. These counts move charge from anions to cations, so they compare only between sites with like neighbours, and to about 0.03 electron. In our tests an imbalance of under 0.2 electron followed the gradient poorly.", "The gradient at Pd1, Pd2, Pd3 and Pd4 is what is left of large parts that cancel. In our repeats of gradients over 0.3 × 10²¹ V/m² that passed our other checks, our DFT code's and VASP's sizes differed by over a quarter at 3 of 36 sites of Pd and 12 of 55 of Pt.", "At Pd1, Pd2, Pd3, Pd4 and Sn, a coarser mesh of k-points may change the gradient by up to a quarter, or by 0.04 × 10²¹ V/m² where it is small.", "Where the asymmetry is near 1, Vzz's sign and axis say little."]}, "run_times": {"this_property": ["Our DFT code, r²SCAN single point with electric field gradients, 2 runs (8 atoms): 38 s (1,344 k-points) and 67 s (2,880 k-points) on 16 vCPUs (AMD EPYC).", "Our DFT code, r²SCAN single point (8 atoms, 660 k-points): 27 s on 16 vCPUs (AMD EPYC).", "Together these used 35 vCPU-minutes."]}}